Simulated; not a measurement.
{"formula": "WMoSe2S2", "space_group": "P-6m2", "property": "band gap", "method": {"name": "HSE06, without phonons or spin–orbit coupling, but for the values that name the coupling", "program": "dft", "known_error": "In our tests on 150 semiconductors to which it gave 1 to 4 eV, HSE06 missed the measured gap by 0.3 eV on average, and was up to about 1 eV too narrow in ionic ones."}, "notes": ["The change that spin–orbit coupling makes to the gap is from HSE06 made self-consistent with it."], "structure": {"cell": {"a": 3.232, "c": 12.814}, "sites": [["W", "1a", 0, 0, 0], ["Mo", "1d", "1/3", "2/3", 0.5], ["Se", "2g", 0, 0, 0.3687], ["S", "2h", "1/3", "2/3", 0.1204]], "relaxed_in": "r²SCAN+rVV10", "starting_structure": "a calculated one from the Alexandria database"}, "values": {"band_gap_eV": 1.26, "gap_type": "indirect", "valence_top_at": "Γ", "conduction_bottom_at": "K", "least_direct_gap_eV": 1.47, "least_direct_gap_at": "K", "band_gap_with_spin_orbit_eV": 1.22, "least_direct_gap_with_spin_orbit_eV": 1.32}, "measured": ["Measured on MoW(SeS)2 (alloy, P63/mmc): optical gap 1.74 eV (nanostructure, UV-Vis absorbance)."], "ground_state": {"method": "r²SCAN+rVV10", "program": "dft", "energy_above_hull_meV_per_atom": 13, "band_gap_eV": 0.91, "band_gap_with_spin_orbit_eV": 0.87, "magnetic_order": "none"}, "run_times": {"this_property": ["HSE06 single point with band energies, 2 runs (6 atoms): 6 s (50 k-points, bands at 1 k-point) and 18 s (243 k-points, bands at 4 k-points) on 16 vCPUs (AMD EPYC).", "HSE06 single point (6 atoms, 243 k-points): 18 s on 16 vCPUs (AMD EPYC).", "HSE06+SOC single point with band energies (6 atoms, 50 k-points, bands at 1 k-point): 29 s on 16 vCPUs (AMD EPYC).", "Together these used 19 vCPU-minutes."]}}